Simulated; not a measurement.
{"formula": "Rb4I3Br", "space_group": "Cmmm", "property": "refractive index and optical absorption", "method": {"name": "r²SCAN+rVV10 by independent particles, moved to HSE06's gap, without excitons, local fields, phonons or spin–orbit coupling", "program": "dft", "known_error": "In our tests on 54 crystals with direct gaps over 1.2 eV, it missed the refractive index measured below the gap by 3% on average, while Abbe numbers were about a quarter too high, and absorption near the edge was often only half the measured."}, "notes": ["The onsets rest on HSE06's gap, which is too narrow in such halides, and leave out excitons, which lower a real edge and so take back part of that error. In our tests on five, that gap lay from 1.5 eV under the measured edge of absorption to 0.3 above it.", "The remaining notes are on the crystal's structure and ground state.", "The gap of a halide in r²SCAN+rVV10 is typically 25 to 35% too narrow, by our tests.", "With spin–orbit coupling a gap in r²SCAN+rVV10 is usually too narrow, so it needn't be nearer the real one than the gap without."], "caution": "Some of these results are doubtful; see the notes after them.", "values": {"refractive_index_at_long_wavelengths": 1.68, "electronic_permittivity": 2.81, "refractive_index_at_589_nm": 1.71, "birefringence_at_long_wavelengths": 0.001, "birefringence_at_589_nm": 0.001, "abbe_number": 29, "onset_of_direct_absorption_at_1_per_μm_eV": 4.93, "onset_above_band_gap_eV": 0.06, "onset_of_direct_absorption_at_10_per_μm_eV": 5.89, "direct_absorption_at_589_nm_per_μm": 0, "efficiency_of_an_ideal_solar_cell_0.5_μm_thick_by_direct_absorption_percent": 0.0}, "structure": {"cell": {"a": 10.177, "b": 14.387, "c": 5.085}, "sites": [["Rb", "4g", 0.2383, 0, 0], ["Rb", "4j", 0, 0.2438, 0.5], ["I", "2c", 0.5, 0, 0.5], ["I", "4e", 0.25, 0.25, 0], ["Br", "2d", 0, 0, 0.5]], "relaxed_in": "r²SCAN+rVV10", "starting_structure": "a calculated one from the Alexandria database"}, "ground_state": {"method": "r²SCAN+rVV10", "program": "dft", "energy_above_hull_meV_per_atom": 7, "magnetic_order": "none"}, "notes_on_the_results": {"notes": ["Every transition is moved up by 0.52 eV, which makes the least direct gap 4.87 eV, as in HSE06. That is also its band gap.", "The transition across r²SCAN+rVV10's least direct gap, at Γ, is allowed: its Kane energy 2|p|²/m is 1.67 eV, as a mean over polarisations (0.00 along a, 0.00 along b and 5.0 along c). Another strong transition lies only 0.06 eV higher, and isn't counted.", "The polarisations' onsets lie close together: their spread, from where one reaches 1 per μm to where all do, is 0.07 eV.", "Up to 12 eV, the mean ε₂, smoothed by 0.1 eV, has peaks of 4.6 at 7.3 eV and 4.9 at 9.0 eV.", "Spin–orbit coupling, which is left out, narrows the least direct gap by 0.31 eV, and may move the onsets by as much."]}, "run_times": {"this_property": ["HSE06 single point (8 atoms, 16 k-points): 11 s on 16 vCPUs (Intel Xeon).", "r²SCAN+rVV10 single point with independent-particle optics (8 atoms, 54 k-points, 108 bands, k·p interpolation between the k-points): 62 s on 4 vCPUs (Intel Xeon).", "r²SCAN+rVV10 single point with independent-particle optics (8 atoms, 54 k-points, 1 k-point for the optics, 28 empty bands): 31 s on 4 vCPUs (Intel Xeon).", "Together these used 9.1 vCPU-minutes."]}}